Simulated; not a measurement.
{"material": "amorphous SiO₂/largely crystalline HfO₂ with an oxide layer of C, at 3.6×10¹⁴ cations/cm²", "family": "thinner and thicker dipole layers between amorphous silica and largely crystalline hafnia", "design": {"dopant": "C", "codopant": null, "share": 50, "cations": 4}, "added_cations_1e14_per_cm2": {"C": 3.63}, "method": "Learned potentials made this structure. NEP89 quenched the two films, and PET-MAD relaxed them, and then, with every mass set to 25 u, melted the middle of the stack at 5000 K, held it at 3200 K for 4.5 ps, cooled it to 1400 K in 9 ps and then to 100 K, and relaxed it. r²SCAN at 500 eV (PAW, Γ point, dipole correction) then relaxed it for up to 12 steps, towards 0.12 eV/Å. Atoms tagged 0 stayed where the potentials put them, and those tagged 2 moved as one body. The undoped stacks' and crystalline oxides' values were calculated beforehand in the DFT code, with the same PAW files. A threshold shift is the vacuum step of a blank, which is the same stack with a layer of HfO₂, less this stack's. In trials with C alone, at eight cations a cell, no chain of bonds joined the silica to the hafnia in 12 of 16 cells. The shift of such a cell is that of two separate faces with the oxide between them, and not of a bonded gate stack. About half of the carbon was free CO₂. The blank's layer has as many cations as this one. What HSE06 adds to the blank is taken from a blank with eight. No cell was tested for whether bonds still join the silica to the hafnia.", "check_against_measurements": "At this dose the method failed its check. With La, Al and Y, mean shifts from the blank were 0.165 V off, where predicting no shift gives 0.166, though the three came out in the measured order. From the stack with no layer, which wasn't the check's zero, they were 0.05 V off. The measured values were interpolated or scaled from other doses, and the other elements and quantities are unchecked at this one. No measured shift was compared for C.", "limits": "There is no silicon channel, gate metal or fixed charge, and the layer was put at the interface by hand. The potentials have no explicit long-range electrostatics. PET-MAD's energies favour large dipoles more than r²SCAN's do, so it probably exaggerates differences between layers. The slab's free faces can set its gap. The melt's height is fixed by an assumed volume for each oxide, which the added thickness mostly repeats.", "note": "This is one small glass. Its step scatters from glass to glass by 0.6 to 1.2 V, depending on the layer, so only the mean of many is a prediction. A state's shares are as the DFT code divides it among the atoms, and another division would give other shares.", "zero_of_the_shifts": "The blank only adds HfO₂ to HfO₂, which should shift nothing, yet its vacuum step lies 0.21 ± 0.05 V from that of the stack with no layer, for an unknown cause. So the zero of these shifts is unsure by about that much, and those from the blank were mostly more negative than the measured ones.", "r2SCAN": {"vacuum_step_hafnia_less_silica_eV": -0.812, "slab_gap_eV": 4.449, "highest_filled_state_shares": {"Si": 0.0, "O": 0.95, "Hf": 0.05, "C": 0.0}, "lowest_empty_state_shares": {"Si": 0.0, "O": 0.49, "Hf": 0.49, "C": 0.02}, "threshold_shift_V": 0.21, "largest_force_left_eV_per_angstrom": 0.08, "dopants": {"C": {"effective_coordination_number": 2.24, "oxygen_bond_angstrom": 1.191, "share_of_its_oxygens_on_Si": 0.11, "share_of_its_oxygens_on_Hf": 0.33}}, "Si_O_Si_bridges": 47, "oxygens_on_one_Si": 2, "O_O_bonds": 0}, "structure_from_the_learned_potentials": {"cell_angstrom": [10.5, 10.5, 29.0], "elements": "Si Si O O O O O Si O O Si O O O Si O O O Si O O Si Si O O O O Si O O O O Si O Si O Si O Si O O O O O Si O Si Si Si O O Si Si O O O O O O Si O O O O O Si O Si Si O Si O O O O Hf O Hf Hf Hf O O O O O O Hf Hf Hf O O O Hf Hf Hf O O O O O Hf O O O O Hf Hf O O Hf O Hf O O O Hf Hf O O O Hf Hf O O Hf O Hf Hf O Hf O Hf O O O O O O O O O O O O O O C O O O C O C O O C", "tags": "000111010100000011001001000110110001111011011111100000000101101100010110222122122112112112122112112122221111222212121212121111222122111111112222111111111111", "positions_angstrom": [[7.484, 8.54, 6.462], [7.099, 0.85, 6.45], [1.597, 6.34, 6.12], [5.774, 0.47, 12.168], [5.62, 4.419, 12.399], [8.414, 10.481, 11.706], [4.735, 9.194, 9.128], [1.492, 7.869, 11.339], [6.748, 2.186, 5.584], [0.423, 0.578, 11.116], [2.865, 2.581, 6.587], [6.34, 3.605, 7.695], [8.898, 7.745, 6.509], [1.711, 3.65, 6.15], [1.023, 4.974, 6.761], [5.766, 0.5, 7.35], [1.526, 5.609, 14.93], [8.194, 4.715, 12.188], [5.43, 6.338, 6.226], [4.28, 2.982, 5.947], [7.172, 2.447, 11.284], [6.027, 9.98, 8.601], [9.657, 0.68, 8.281], [9.961, 2.888, 11.692], [5.428, 6.012, 7.841], [2.886, 7.628, 8.076], [1.308, 4.886, 8.363], [4.087, 3.965, 12.118], [1.507, 6.496, 10.484], [9.919, 5.189, 6.569], [6.721, 0.323, 9.771], [0.279, 5.193, 12.749], [6.574, 5.019, 8.477], [10.076, 2.051, 9.075], [5.82, 3.424, 6.154], [1.706, 2.763, 10.418], [7.07, 0.823, 11.25], [4.005, 2.445, 12.714], [1.7, 5.765, 13.344], [6.456, 7.503, 5.796], [3.852, 1.225, 10.421], [9.919, 4.995, 10.233], [7.07, 8.876, 8.01], [1.868, 7.332, 12.832], [6.899, 4.048, 11.476], [6.618, 4.755, 10.049], [9.738, 4.487, 11.759], [4.263, 1.026, 11.99], [9.78, 9.952, 10.919], [3.097, 2.569, 8.186], [2.08, 8.963, 5.99], [1.762, 10.338, 6.821], [2.645, 7.499, 6.472], [8.332, 1.097, 7.47], [2.472, 10.2, 8.264], [7.482, 9.965, 5.65], [10.321, 6.966, 8.52], [2.546, 8.791, 10.51], [4.007, 6.961, 5.782], [0.534, 5.825, 9.422], [3.384, 10.378, 12.804], [2.395, 1.121, 6.066], [9.445, 9.958, 9.333], [3.958, 3.84, 10.48], [0.201, 0.15, 7.15], [9.241, 6.435, 7.399], [7.943, 5.784, 8.09], [0.276, 2.084, 10.563], [3.154, 8.936, 8.998], [0.014, 8.592, 11.428], [3.171, 2.593, 9.787], [5.884, 4.93, 5.498], [5.623, 4.198, 21.486], [5.626, 7.699, 21.479], [8.151, 0.705, 21.68], [0.303, 7.736, 19.406], [8.148, 7.703, 21.677], [4.367, 0.698, 23.063], [0.232, 0.629, 19.361], [9.616, 4.201, 23.075], [2.897, 7.695, 21.67], [1.476, 4.29, 17.727], [2.757, 2.474, 16.022], [0.376, 0.711, 21.482], [2.98, 4.918, 12.78], [1.596, 2.495, 19.8], [4.368, 4.196, 23.068], [8.146, 9.436, 18.302], [5.45, 7.634, 19.316], [5.657, 2.45, 23.443], [1.442, 0.99, 17.657], [0.372, 4.199, 21.492], [9.617, 7.702, 23.064], [5.616, 4.351, 19.339], [0.213, 4.281, 19.415], [3.217, 2.444, 23.498], [9.284, 0.641, 17.8], [6.795, 0.684, 17.898], [0.408, 9.453, 23.426], [6.815, 2.463, 19.855], [1.785, 9.449, 21.959], [0.374, 7.697, 21.481], [2.901, 0.702, 21.672], [3.218, 9.446, 23.484], [6.826, 5.947, 19.876], [8.145, 2.389, 18.306], [2.626, 2.632, 18.004], [6.829, 9.461, 19.876], [8.467, 5.957, 23.496], [9.62, 0.703, 23.066], [5.627, 0.709, 21.484], [1.781, 2.449, 21.972], [4.462, 5.921, 18.904], [5.656, 9.45, 23.43], [9.496, 5.94, 19.388], [7.033, 5.951, 21.968], [1.271, 1.345, 15.596], [8.148, 4.202, 21.689], [9.556, 2.389, 19.71], [3.218, 5.952, 23.494], [8.242, 6.027, 17.828], [7.035, 9.453, 21.967], [4.43, 2.46, 18.838], [1.426, 6.0, 19.888], [5.446, 0.584, 19.341], [1.688, 1.163, 13.523], [4.365, 7.696, 23.058], [1.78, 5.946, 21.971], [8.469, 9.452, 23.495], [0.195, 4.581, 16.07], [0.407, 5.953, 23.442], [7.033, 2.453, 21.974], [1.673, 7.542, 17.46], [9.454, 3.929, 17.756], [3.705, 7.492, 16.356], [10.46, 2.776, 15.347], [9.486, 9.49, 19.772], [9.446, 7.917, 17.829], [9.164, 5.814, 16.092], [1.47, 9.422, 19.794], [8.469, 2.451, 23.502], [5.656, 5.95, 23.435], [0.409, 2.448, 23.445], [2.897, 4.198, 21.686], [7.93, 7.564, 10.697], [2.502, 10.13, 14.85], [2.508, 0.21, 13.73], [6.942, 4.217, 17.853], [4.47, 9.403, 18.972], [8.102, 9.173, 15.437], [9.151, 9.583, 15.188], [10.206, 10.008, 14.962], [2.702, 7.512, 16.908], [6.879, 7.68, 17.879], [5.995, 7.703, 11.967], [6.962, 7.626, 11.335]]}, "structure_after_r2SCAN": {"cell_angstrom": [10.5, 10.5, 29.0], "elements": "Si Si O O O O O Si O O Si O O O Si O O O Si O O Si Si O O O O Si O O O O Si O Si O Si O Si O O O O O Si O Si Si Si O O Si Si O O O O O O Si O O O O O Si O Si Si O Si O O O O Hf O Hf Hf Hf O O O O O O Hf Hf Hf O O O Hf Hf Hf O O O O O Hf O O O O Hf Hf O O Hf O Hf O O O Hf Hf O O O Hf Hf O O Hf O Hf Hf O Hf O Hf O O O O O O O O O O O O O O C O O O C O C O O C", "tags": "000111010100000011001001000110110001111011011111100000000101101100010110222122122112112112122112112122221111222212121212121111222122111111112222111111111111", "positions_angstrom": [[7.484, 8.54, 6.462], [7.099, 0.85, 6.45], [1.597, 6.34, 6.12], [5.727, 0.438, 12.163], [5.623, 4.522, 12.373], [8.388, 10.517, 11.704], [4.735, 9.194, 9.128], [1.462, 7.907, 11.306], [6.748, 2.186, 5.584], [0.405, 0.591, 11.13], [2.865, 2.581, 6.587], [6.34, 3.605, 7.695], [8.898, 7.745, 6.509], [1.711, 3.65, 6.15], [1.023, 4.974, 6.761], [5.766, 0.5, 7.35], [1.601, 5.823, 14.906], [8.208, 4.725, 12.196], [5.43, 6.338, 6.226], [4.28, 2.982, 5.947], [7.115, 2.458, 11.332], [6.027, 9.98, 8.601], [9.657, 0.68, 8.281], [9.964, 2.909, 11.693], [5.428, 6.012, 7.841], [2.886, 7.628, 8.076], [1.308, 4.886, 8.363], [4.099, 4.03, 12.104], [1.519, 6.526, 10.461], [9.919, 5.189, 6.569], [6.698, 0.352, 9.766], [0.298, 5.228, 12.764], [6.574, 5.019, 8.477], [10.076, 2.051, 9.075], [5.82, 3.424, 6.154], [1.697, 2.785, 10.411], [7.028, 0.832, 11.258], [4.08, 2.518, 12.719], [1.723, 5.854, 13.32], [6.456, 7.503, 5.796], [3.826, 1.249, 10.451], [9.931, 5.02, 10.253], [7.07, 8.876, 8.01], [1.859, 7.404, 12.788], [6.905, 4.077, 11.486], [6.638, 4.74, 10.039], [9.756, 4.509, 11.781], [4.236, 1.071, 12.025], [9.749, 9.978, 10.927], [3.097, 2.569, 8.186], [2.08, 8.963, 5.99], [1.762, 10.338, 6.821], [2.645, 7.499, 6.472], [8.332, 1.097, 7.47], [2.472, 10.2, 8.264], [7.482, 9.965, 5.65], [10.321, 6.966, 8.52], [2.522, 8.832, 10.495], [4.007, 6.961, 5.782], [0.542, 5.831, 9.423], [3.294, 10.532, 12.905], [2.395, 1.121, 6.066], [9.423, 9.974, 9.338], [3.954, 3.866, 10.467], [0.201, 0.15, 7.15], [9.241, 6.435, 7.399], [7.943, 5.784, 8.09], [0.273, 2.098, 10.568], [3.154, 8.936, 8.998], [-0.038, 8.59, 11.379], [3.165, 2.612, 9.79], [5.884, 4.93, 5.498], [5.702, 4.755, 21.477], [5.704, 8.256, 21.471], [8.229, 1.262, 21.672], [0.38, 8.285, 19.39], [8.226, 8.26, 21.668], [4.445, 1.255, 23.055], [0.298, 1.164, 19.362], [9.695, 4.758, 23.067], [2.975, 8.252, 21.662], [1.53, 4.786, 17.699], [2.758, 2.929, 15.972], [0.454, 1.268, 21.473], [2.981, 4.974, 12.75], [1.689, 3.051, 19.779], [4.446, 4.753, 23.06], [8.214, 9.983, 18.282], [5.528, 8.19, 19.314], [5.735, 3.007, 23.434], [1.52, 1.495, 17.674], [0.451, 4.756, 21.484], [9.695, 8.258, 23.056], [5.687, 4.907, 19.329], [0.305, 4.842, 19.414], [3.296, 3.001, 23.489], [9.373, 1.19, 17.779], [6.874, 1.243, 17.905], [0.487, 10.01, 23.418], [6.882, 3.022, 19.852], [1.863, 10.006, 21.95], [0.453, 8.254, 21.473], [2.979, 1.258, 21.664], [3.296, 10.003, 23.476], [6.91, 6.497, 19.861], [8.215, 2.938, 18.318], [2.687, 3.149, 17.972], [6.902, 10.013, 19.863], [8.545, 6.513, 23.488], [9.698, 1.259, 23.058], [5.706, 1.266, 21.475], [1.859, 3.006, 21.963], [4.543, 6.482, 18.908], [5.735, 10.006, 23.422], [9.58, 6.502, 19.379], [7.111, 6.508, 21.96], [1.274, 1.792, 15.635], [8.227, 4.759, 21.68], [9.629, 2.924, 19.71], [3.297, 6.508, 23.486], [8.314, 6.578, 17.828], [7.114, 10.01, 21.959], [4.5, 3.008, 18.797], [1.511, 6.549, 19.861], [5.52, 1.132, 19.336], [1.687, 1.475, 13.539], [4.444, 8.253, 23.05], [1.859, 6.503, 21.962], [8.548, 10.009, 23.486], [0.184, 5.004, 16.086], [0.486, 6.51, 23.434], [7.111, 3.009, 21.965], [1.776, 8.155, 17.432], [9.509, 4.494, 17.797], [3.829, 7.985, 16.366], [10.412, 3.175, 15.41], [9.556, 10.032, 19.75], [9.524, 8.462, 17.804], [9.216, 6.309, 16.076], [1.545, 9.973, 19.79], [8.547, 3.008, 23.494], [5.735, 6.507, 23.427], [0.487, 3.005, 23.437], [2.976, 4.754, 21.678], [6.977, 7.791, 11.185], [2.367, 10.438, 14.948], [2.428, 0.476, 13.807], [7.007, 4.766, 17.847], [4.55, 9.958, 18.949], [7.962, 9.978, 15.696], [8.996, 10.285, 15.271], [10.027, 10.593, 14.834], [2.817, 8.065, 16.904], [6.95, 8.226, 17.873], [4.952, 7.684, 12.32], [5.963, 7.736, 11.756]]}, "run_times": ["melt and quench of 2 cells with the learned potential PET-MAD, 64 runs (156 atoms): 2,138 to 4,787 s each on 4 vCPUs (AMD EPYC, Intel Xeon).", "r²SCAN relaxation, 121 runs (156 atoms): 128 to 679 s each on 16 vCPUs (AMD EPYC, Intel Xeon).", "HSE06 single point, 3 runs (156 atoms): 426 to 552 s each on 16 vCPUs (AMD EPYC)."]}